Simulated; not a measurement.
{"formula": "Zr5SbAs2", "space_group": "I4/mcm", "property": "optical response and colour of a metal", "method": {"name": "r²SCAN", "program": "dft", "known_error": "In our tests on 21 metals, its reflectance near 633 nm missed the measured one by 4 percentage points in the median, but by 19 to 28 in copper, TiN and AuAl₂, and in an earlier test by 38 in VN."}, "notes": ["The spectrum is that of independent particles, without local fields or spin–orbit coupling. The free electrons' damping isn't calculated, but taken as 0.1 eV. The transitions between bands are smeared by 0.1 eV, and their lifetimes, which would smooth peaks and dips, are left out.", "A reflectance is a flat surface's at normal incidence, and the colour is that of its mirror reflection in daylight. They and ε are means over polarisations. The film is free-standing and has that mean ε, and the sunlight is AM1.5G. The sphere is far smaller than the wavelength, and a value for a range is a mean over photon energy.", "The lowest plasmon is taken as the first energy at which ε₁ rises through zero with an ε₂ under 2, or under 5 if that zero is sharp. The strongest peak of energy loss can lie far higher. Over 8 eV ε₁ often grazes zero, so the plasmon can be many eV wide, and another zero could have counted. Its energy hasn't been tested against measurement."], "values": {"unscreened_plasma_energy_of_free_electrons_eV": 2.14, "least_unscreened_plasma_energy_over_polarisations_eV": 1.96, "polarisation_of_plasmon_and_onset": "along c", "lowest_plasmon_eV": 17.99, "interband_onset_eV": null, "reflectance_percent": {"450 nm": 43, "550 nm": 46, "633 nm": 53, "650 nm": 54}, "permittivity_at_633_nm": {"ε1": -1.2, "ε2": 18}, "interband_ε2": {"0.5 eV": 71, "0.75 eV": 47, "1 eV": 42, "1.25 eV": 30, "1.5 eV": 24, "2 eV": 17, "3 eV": 11, "5 eV": 12}, "plasmonic_quality_−ε1/ε2_at_633_nm": 0.07, "colour_CIELAB": {"L*": 75, "a*": 3, "b*": 5, "C*": 6}, "sunlight_absorbed_by_an_opaque_piece_percent": 46, "daylight_through_a_10_nm_film_percent": 30, "width_of_hyperbolic_range_eV": 0.0, "absorption_of_a_small_sphere_in_water_um2_per_um3": {"400 to 700 nm": 17, "700 to 1350 nm": 5.2}, "mean_interband_ε2_from_800_to_2500_nm": 41}, "structure": {"cell": {"a": 7.149, "c": 12.776}, "sites": [["Zr", "4c", 0, 0, 0], ["Zr", "16l", 0.1561, 0.6561, 0.146], ["Sb", "4a", 0, 0, 0.25], ["As", "8h", 0.3548, 0.8548, 0]], "relaxed_in": "r²SCAN", "starting_structure": "a guess, made by putting other elements into another crystal's structure, and relaxing or resizing it with learned potentials"}, "ground_state": {"method": "r²SCAN", "program": "dft", "energy_above_hull_meV_per_atom": 0, "magnetic_order": "none"}, "notes_on_the_results": {"notes": ["The free electrons' plasma energy is 2.14 eV (2.0 across c and 2.5 along c). The plasmon is given for light polarised along c, where the crystal conducts best. That polarisation's ε₁ first rises through zero at 0.74 eV, but with an ε₂ of 44 that is too damped to count as a plasmon. The lowest zero that is sharp, or has little loss, is the plasmon at 17.99 eV.", "For light polarised along c, the ε₂ of the transitions between bands is already over 1 at 0.3 eV, the lowest energy that is looked at, so no onset is given. A clear window, in which it stays under 1 just above the plasmon, is looked for only where the plasmon lies under 5 eV.", "The absorption of a small sphere of it in water has no strong, clear peak between 0.5 and 5 eV, but rises to 40 μm² per μm³ by 5 eV. The sphere's plasmon needs ε₁ near −3.5 and a small ε₂.", "From 1.27 eV to 1.97 eV, ε₁ is negative for one polarisation and positive for another, and that is the widest of several such stretches. But to count as hyperbolic it has to be larger in size than ε₂ in both, and no such range is 0.05 eV wide. Within that stretch it comes nearest at 1.35 eV, where ε is −2.8 + 28i across c and 2.2 + 23i along c."]}, "run_times": {"this_property": ["r²SCAN single point with independent-particle optics (16 atoms, 200 k-points, 100-point k-mesh for the optics, 250 bands, k·p interpolation between the k-points): 2.3 min on 4 vCPUs (AMD EPYC)."]}}